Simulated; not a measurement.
{"formula": "Dy3Ru4Al12", "space_group": "P6_3/mmc", "property": "Mössbauer parameters", "of": {"nucleus": "99Ru"}, "method": {"name": "r²SCAN", "program": "our DFT code", "known_error": "In our tests its isomer shifts missed 11 measured ones by 0.06 mm/s on average, of a range of 1.9."}, "notes": ["The parameters are for atoms at rest. Velocities are for the γ ray of 89.4 keV. The coupling is eQVzz, for the excited level's tabulated quadrupole moment Q of +231 mb (Stone, IAEA, INDC(NDS)-0833, 2021). A site's number counts its element's sites in the structure's order.", "The hyperfine field rests on the calculated magnetic order, leaves out its orbital and dipolar parts, which can be as large, and isn't given as a value. In our tests on two oxides, with parallel spins, it was 0.9 and 2.9 times the measured one.", "The isomer shift is against Ru metal, from the density at the nucleus by a straight line that is fitted to the measured shifts of 11 sites. Four of those are complex ions, which we calculated in salts of our own choice. We haven't compared this nucleus's calculated couplings with measured ones. Any hyperfine field from the 4f moments of Dy is left out.", "The gradients are those of the magnetic state, whose order, uneven filling of the orbitals or slight distortion can give a site a gradient or an asymmetry that the structure's symmetry forbids.", "The remaining notes are on the crystal's structure and ground state.", "Dy is calculated as trivalent, with its 4f electrons held in the core, so their moment and levels are left out. Its PAW file is pslibrary's, regenerated with an added f projector that was set by agreement with VASP."], "caution": "The crystal's structure or ground state is in some doubt; see the notes after the results.", "values": {"sites": {"Ru1": {"isomer_shift_mm_per_s": -0.27, "quadrupole_coupling_mm_per_s": 0.25, "Vzz_1e21_V_per_m2": 3.27, "asymmetry": 0, "Vzz_axis": "along c (towards a neighbouring Al)", "contact_hyperfine_field_T": null}, "Ru2": {"isomer_shift_mm_per_s": -0.24, "quadrupole_coupling_mm_per_s": -0.26, "Vzz_1e21_V_per_m2": -3.3, "asymmetry": 0.43, "Vzz_axis": "at 79° to its shortest bond (to Al)", "contact_hyperfine_field_T": null}}, "mean_isomer_shift_mm_per_s": -0.25}, "structure": {"cell": {"a": 8.762, "c": 9.501}, "sites": [["Dy", "6h", 0.1934, 0.3868, 0.25], ["Ru", "2a", 0, 0, 0], ["Ru", "6g", 0.5, 0, 0], ["Al", "2b", 0, 0, 0.25], ["Al", "4f", "1/3", "2/3", 0.0092], ["Al", "6h", 0.561, 0.122, 0.25], ["Al", "12k", 0.1623, 0.3246, 0.5769]], "relaxed_in": "r²SCAN", "starting_structure": "a calculated one from the Materials Project"}, "ground_state": {"method": "r²SCAN", "program": "our DFT code", "energy_above_hull_meV_per_atom": 0, "magnetic_order_without_4f_moments": "ferromagnetic", "kind_of_order_is_decided_in_this_method": false}, "notes_on_the_results": {"notes": ["At Ru1 the calculation gives a contact hyperfine field of +0.2 T, counted as positive along the crystal's net spin moment.", "At Ru2 the calculation gives a contact hyperfine field of −2.0 T, counted as positive along the crystal's net spin moment.", "By Löwdin's projections, Ru1's d orbitals hold 7.76 electrons, and dxy + dx²−y² − (dxz + dyz)/2 − dz² is +0.09, with z along the axis of Vzz; Ru2's d orbitals hold 7.65 electrons, and dxy + dx²−y² − (dxz + dyz)/2 − dz² is +0.03, with z along the axis of Vzz. These counts move charge from anions to cations, so they compare only between sites with like neighbours, and to about 0.03 electron. A positive imbalance makes Vzz more positive, but uneven p orbitals, which aren't counted, often outweigh it.", "The remaining notes are on the crystal's structure and ground state.", "The magnetic order is undecided, since the lowest states are too close to rank with confidence. DFT often gives a metal weak moments, outside its 4f shells, that the real one lacks, so this one's may not be real. In the real crystal, ordered 4f spins can induce such weak moments, and set their order."]}, "run_times": {"this_property": ["Our DFT code, r²SCAN single point with electric field gradients, 2 runs (38 atoms, spin-polarised): 49 s (5×5×5 k-mesh) and 73 s (6×6×6 k-mesh) on 16 vCPUs (AMD EPYC).", "Our DFT code, r²SCAN single point (38 atoms, 6×6×6 k-mesh, spin-polarised): 96 s on 16 vCPUs (AMD EPYC).", "Together these used 58 vCPU-minutes."]}}